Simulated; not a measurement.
{"formula": "MnTi5N6", "space_group": "C2/m", "property": "band gap", "method": {"name": "HSE06, without phonons or spin–orbit coupling", "program": "dft", "known_error": "In our tests HSE06 left no gap in two magnets that are measured to have one of about 1 eV or more."}, "notes": ["The calculation keeps the crystal's symmetry, so it could miss a gap that needs orbitals or charges to order, or atoms to pair.", "The remaining notes are on the crystal's structure and ground state.", "r²SCAN can give a metal moments that are too large, or that the real one lacks, and can choose the wrong order."], "structure": {"cell": {"a": 5.204, "b": 9.005, "c": 5.204, "beta": 109.53}, "sites": [["Mn", "2a", 0, 0, 0], ["Ti", "2d", 0, 0.5, 0.5], ["Ti", "4g", 0, 0.3344, 0], ["Ti", "4h", 0, 0.162, 0.5], ["N", "4i", 0.2547, 0, 0.7485], ["N", "8j", 0.2449, 0.3302, 0.7439]], "relaxed_in": "r²SCAN", "starting_structure": "a calculated one from the Alexandria database"}, "values": {"band_gap_eV": 0.0}, "ground_state": {"method": "r²SCAN", "program": "dft", "energy_above_hull_meV_per_atom": 23, "band_gap_eV": 0.0, "magnetic_order": "antiferromagnetic"}, "run_times": {"this_property": ["HSE06 single point with band energies, 2 runs (48 atoms, 32 k-points, bands at 7 k-points, spin-polarised): 3.6 to 4.2 min each on 32 vCPUs (AMD EPYC).", "PBEsol+U single point, 2 runs (48 atoms, 9 k-points, spin-polarised): 24 to 31 s each on 4 vCPUs (AMD EPYC).", "PBEsol+U search for the lowest filling of the orbitals (48 atoms, 9 k-points, spin-polarised, light settings): 87 s on 4 vCPUs (AMD EPYC).", "Together these used 4.3 vCPU-hours."]}}